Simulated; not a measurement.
{"formula": "USnTe4", "space_group": "Cmc2_1", "property": "electric field gradients and quadrupole couplings", "method": {"name": "r²SCAN+rVV10", "program": "dft", "known_error": "In our tests on 74 crystals, none a known magnet or with a U, 83 quadrupole couplings lay typically 10% from the measured ones, but small ones can be far off, and in four salts with nearly degenerate d orbitals Fe's Mössbauer splittings were mostly 1.6 to 3 times too large."}, "notes": ["The gradients are for atoms at rest. Vzz is the tensor's principal value of largest size. A site's number counts its element's sites in the structure's order.", "Spin–orbit coupling is left out, which can move the gradients at and beside U, Sn and Te. In our tests it moved some heavy elements' by next to nothing, and Bi's in Bi₂Se₃ by over half.", "The gradients are those of the magnetic state, whose order, uneven filling of the orbitals or slight distortion can give a site a gradient or an asymmetry that the structure's symmetry forbids. Where it makes a site's atoms differ, the largest is given.", "The remaining notes are on the crystal's structure and ground state.", "A partly filled 5f shell has several states in r²SCAN, and a calculation can end in one that is up to 0.1 eV per atom above the lowest, with another gap and another ranking of the magnetic orders.", "The ground state's moments on uranium are the spins alone, without the orbital moments that spin–orbit coupling brings. The real moments on uranium, and their order, may be quite different, or they may vanish.", "r²SCAN+rVV10 can choose the wrong magnetic order, or give one to a crystal that really has none."], "caution": "Some of these results are doubtful; see the notes after them.", "values": {"sites": {"U": {"Vzz_1e21_V_per_m2": null}, "Sn": {"Vzz_1e21_V_per_m2": 6.06, "asymmetry": 0.69, "Vzz_axis": "along c"}, "Te1": {"Vzz_1e21_V_per_m2": -15.4, "asymmetry": 0.4}, "Te2": {"Vzz_1e21_V_per_m2": 40.6, "asymmetry": 0.01}, "Te3": {"Vzz_1e21_V_per_m2": 79.1, "asymmetry": 0.01}, "Te4": {"Vzz_1e21_V_per_m2": 20.5, "asymmetry": 0.96}}}, "structure": {"cell": {"a": 4.325, "b": 16.161, "c": 11.217}, "sites": [["U", "4a", 0, 0.0706, 0], ["Sn", "4a", 0, 0.3299, 0.1385], ["Te", "4a", 0, 0.0582, 0.7153], ["Te", "4a", 0, 0.2938, 0.4338], ["Te", "4a", 0, 0.359, 0.6793], ["Te", "4a", 0, 0.4409, 0.9248]], "relaxed_in": "r²SCAN+rVV10", "starting_structure": "a calculated one from the Alexandria database"}, "ground_state": {"method": "r²SCAN+rVV10", "program": "dft", "energy_above_hull_meV_per_atom": 25, "magnetic_order": "ferromagnetic", "kind_of_order_is_decided_in_this_method": false}, "notes_on_the_results": {"notes": ["In 10²¹ V/m², Vzz comes out as −11.4 (asymmetry 0.27) at U. That isn't given as a value, since the f shell may be partly filled, and this calculation can't be relied on for which of its orbitals are filled.", "By Löwdin's projections, Sn's p orbital along the axis of Vzz holds 0.62 electrons, and the two across it 0.68 each on average. These counts move charge from anions to cations, so they compare only between sites with like neighbours, and to about 0.03 electron. In our tests an imbalance of under 0.2 electron followed the gradient poorly.", "Where the asymmetry is near 1, Vzz's sign and axis say little.", "The remaining notes are on the crystal's structure and ground state.", "The magnetic order is undecided, since the lowest states are too close to rank with confidence.", "In r²SCAN+rVV10, a gap as narrow as this crystal's is often half the real one, or less."]}, "run_times": {"this_property": ["r²SCAN+rVV10 single point with electric field gradients (12 atoms, 120 k-points, spin-polarised): 56 s on 16 vCPUs (AMD EPYC).", "r²SCAN+rVV10 single point (12 atoms, 120 k-points, spin-polarised): 4.1 min on 16 vCPUs (Intel Xeon).", "Together these used 80 vCPU-minutes."]}}